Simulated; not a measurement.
{"formula": "Cs2Li2PaTe4", "space_group": "C2/m", "property": "magnetic ordering temperature, exchange couplings and magnons", "method": {"name": "r²SCAN linear response, with a classical Monte Carlo", "program": "The DFT code and UppASD 6.0.2", "known_error": "Our tests had too few crystals with such spins to give its error."}, "notes": ["The spins are turned slightly, with all the electrons free to relax, and the energy is mapped on E = −Σ J e·e over pairs of unit vectors, so a positive J favours parallel spins.", "The response is on a k-mesh of 48 points, with 192 empty bands and a smearing of 0.05 eV.", "The Curie–Weiss temperature is much rougher than an ordering temperature, and can have the wrong sign where couplings compete.", "With the same couplings, quantum spins S would have mean-field and Curie–Weiss temperatures (S + 1)/S times as large as these classical ones.", "The remaining notes are on the crystal's structure and ground state.", "Few compounds of Pa have been made, so a missing competing phase is likelier than usual.", "A partly filled 5f shell has several states in r²SCAN, and a calculation can end in one that is up to 0.1 eV per atom above the lowest, with another gap and another ranking of the magnetic orders.", "With moments on an open 5f shell, the gap in r²SCAN+rVV10 was typically one to two thirds of HSE06's in our tests, both without spin–orbit coupling, which may narrow them.", "With spin–orbit coupling a gap in r²SCAN+rVV10 is usually too narrow, so it needn't be nearer the real one than the gap without.", "r²SCAN+rVV10 can choose the wrong magnetic order, or give one to a crystal that really has none."], "caution": "Some of these results are doubtful; see the notes after them.", "structure": {"cell": {"a": 16.82, "b": 4.624, "c": 8.732, "beta": 108.94}, "sites": [["Cs", "4i", 0.138, 0, 0.5644], ["Li", "4i", 0.3194, 0, 0.0144], ["Pa", "2a", 0, 0, 0], ["Te", "4i", 0.1924, 0, 0.1636], ["Te", "4i", 0.4841, 0, 0.2296]], "relaxed_in": "r²SCAN+rVV10", "starting_structure": "a calculated one from the Alexandria database"}, "values": {"neel_temperature_K": null}, "ground_state": {"method": "r²SCAN+rVV10", "program": "dft", "energy_above_hull_meV_per_atom": 0, "magnetic_order": "antiferromagnetic"}, "notes_on_the_results": {"notes": ["Because of the f moments of Pa, none of the figures below is given as a value.", "In this calculation it is an insulator. Its spins are Pa 1.01 μB, with what they induce around them. Spin–orbit coupling is left out, and the functional describes the f moments of Pa badly, so what follows may be far from the truth.", "The chief couplings in meV, each with the first atom's number of such neighbours and how their spins lie: Pa–Pa −1.32 (2 at 4.62 Å, opposed), −0.07 (6 at 8.73 Å, 67% opposed), −0.18 (2 at 9.25 Å, parallel).", "All of one atom's couplings add up to: Pa +2.45 meV. In such a sum each counts as positive where it favours this order. The model fades them out between 7 and 14 Å, and each sum is of the faded ones, though the chief couplings are given whole. In the model, parallel spins lie 2.9 meV per spin above this order, with the structure held.", "In the model this order is stable against every small turn, so no spiral, canting or other order lies lower.", "In a classical Monte Carlo (UppASD) it orders at 1.6 K, against 9.5 K in mean field. In one direction the order has next to no stiffness, so the Monte Carlo's figure depends much on the shape of the sample that was simulated, and isn't given as a value. The Curie–Weiss temperature is −13 K for these classical spins.", "Magnons, by UppASD's linear spin-wave theory without anisotropy: their band is 4.5 meV wide, and long waves travel at 2.9 km/s in the fastest direction. The long waves' speed in the slowest direction couldn't be settled.", "In our tests this response put near neighbours' couplings up to about 4 meV too far in favour of the order that it started from. With couplings as weak as these, that can decide whether the order is stable, and raise its temperature and its magnons' energies and speeds.", "The remaining notes are on the crystal's structure and ground state.", "The ground state's moments on protactinium are the spins alone, without the orbital moments that spin–orbit coupling brings. The real moments on protactinium, and their order, may be quite different, or they may vanish."]}, "run_times": {"this_property": ["r²SCAN single point (18 atoms, 3×3×3 k-mesh, spin-polarised, light settings): 18 s on 16 vCPUs (Intel Xeon).", "r²SCAN single point with exchange couplings (18 atoms, 48 k-points, spin-polarised): 7.8 min on 32 vCPUs (Intel Xeon).", "UppASD, classical Heisenberg Monte Carlo temperature scan with the model's ground state and spin waves (2 spins and 32 couplings per cell, supercells of some thousands of spins): 16 s on 16 vCPUs (Intel Xeon).", "Together these used 4.3 vCPU-hours."]}}